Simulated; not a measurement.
{"formula": "Cs2Cu3CoF10", "space_group": "P-1", "property": "electric field gradients and quadrupole couplings", "method": {"name": "r²SCAN+U (U = 3 eV on Cu and 2.3 eV on Co)", "program": "dft", "known_error": "In our tests on 74 crystals, none a known magnet or with a U, 83 quadrupole couplings lay typically 10% from the measured ones, but small ones can be far off, and in four salts with nearly degenerate d orbitals Fe's Mössbauer splittings were mostly 1.6 to 3 times too large."}, "notes": ["The gradients are for atoms at rest. Vzz is the tensor's principal value of largest size. A coupling is the size of eQVzz/h, for the isotope's tabulated quadrupole moment Q (Stone, IAEA, INDC(NDS)-0833, 2021). A site's number counts its element's sites in the structure's order.", "The gradients are those of the magnetic state, whose order, uneven filling of the orbitals or slight distortion can give a site a gradient or an asymmetry that the structure's symmetry forbids. Where it makes a site's atoms differ, the largest is given. An NQR line leaves out the hyperfine field of that order, which would split it.", "The remaining notes are on the crystal's structure and ground state.", "In our tests on five chlorides and bromides, the gap in r²SCAN with a U was up to 1.5 eV too narrow. We have tested no fluoride, whose gap may be several eV too narrow.", "r²SCAN+U can choose the wrong magnetic order, or give one to a crystal that really has none.", "Where Cu is beyond divalent, the gap and the moments can be false: r²SCAN with a U gave both to LaCuO₃, whose films are paramagnetic metals (Wang et al., arXiv:2504.07369, 2025)."], "caution": "Some of these results are doubtful; see the notes after them.", "structure": {"cell": {"a": 6.475, "b": 6.795, "c": 7.171, "alpha": 98.37, "beta": 116.39, "gamma": 110.4}, "sites": [["Cs", "2i", 0.2253, 0.367, 0.6306], ["Cu", "1a", 0, 0, 0], ["Cu", "1c", 0, 0.5, 0], ["Cu", "1d", 0.5, 0, 0], ["Co", "1f", 0.5, 0, 0.5], ["F", "2i", 0.1347, 0.7266, 0.9064], ["F", "2i", 0.1846, 0.0302, 0.3019], ["F", "2i", 0.2814, 0.6612, 0.3013], ["F", "2i", 0.3183, 0.1906, 0.0233], ["F", "2i", 0.3505, 0.9502, 0.6939]], "relaxed_in": "r²SCAN+U (U = 3 eV on Cu and 2.3 eV on Co)", "starting_structure": "a calculated one from the Alexandria database"}, "values": {"sites": {"Cs": {"Vzz_1e21_V_per_m2": -5.86, "asymmetry": 0.29, "isotope": "133Cs", "quadrupole_coupling_size_MHz": 0.486, "highest_NQR_line_MHz": 0.103}, "Cu1": {"Vzz_1e21_V_per_m2": -18.7, "asymmetry": 0.08, "Vzz_axis": "at 90° to its shortest bond (to F)", "isotope": "63Cu", "quadrupole_coupling_size_MHz": 99.2, "highest_NQR_line_MHz": 49.7}, "Cu2": {"Vzz_1e21_V_per_m2": -10.9, "asymmetry": 0.09, "Vzz_axis": "at 90° to its shortest bond (to F)", "isotope": "63Cu", "quadrupole_coupling_size_MHz": 57.9, "highest_NQR_line_MHz": 29.0}, "Cu3": {"Vzz_1e21_V_per_m2": 23.9, "asymmetry": 0.62, "Vzz_axis": "towards a neighbouring F", "isotope": "63Cu", "quadrupole_coupling_size_MHz": 127, "highest_NQR_line_MHz": 67.6}, "Co": {"Vzz_1e21_V_per_m2": 9.46, "asymmetry": 0.24, "isotope": "59Co", "quadrupole_coupling_size_MHz": 96.1, "highest_NQR_line_MHz": 20.5}, "F1": {"Vzz_1e21_V_per_m2": 9.61, "asymmetry": 0.41}, "F2": {"Vzz_1e21_V_per_m2": 10.4, "asymmetry": 0.21}, "F3": {"Vzz_1e21_V_per_m2": 10.7, "asymmetry": 0.25}, "F4": {"Vzz_1e21_V_per_m2": -8.25, "asymmetry": 0.84}, "F5": {"Vzz_1e21_V_per_m2": 10.2, "asymmetry": 0.22}}}, "ground_state": {"method": "r²SCAN+U", "program": "dft", "energy_above_hull_meV_per_atom": 1, "magnetic_order": "ferrimagnetic"}, "notes_on_the_results": {"notes": ["By Löwdin's projections, Cu1's d orbitals hold 9.17 electrons, and dxy + dx²−y² − (dxz + dyz)/2 − dz² is −0.75, with z along the axis of Vzz; Cu2's d orbitals hold 9.19 electrons, and dxy + dx²−y² − (dxz + dyz)/2 − dz² is −0.70, with z along the axis of Vzz; Cu3's d orbitals hold 9.15 electrons, and dxy + dx²−y² − (dxz + dyz)/2 − dz² is +0.75, with z along the axis of Vzz. These counts move charge from anions to cations, so they compare only between sites with like neighbours, and to about 0.03 electron. A positive imbalance makes Vzz more positive, but uneven p orbitals, which aren't counted, often outweigh it.", "Where the asymmetry is near 1, Vzz's sign and axis say little.", "The remaining notes are on the crystal's structure and ground state.", "The electrons with a U may settle in several states, and this is the lowest that a search found in this cell."]}, "run_times": {"this_property": ["r²SCAN+U single point with electric field gradients (16 atoms, 150 k-points, spin-polarised): 71 s on 16 vCPUs (Intel Xeon).", "r²SCAN+U single point (16 atoms, 150 k-points, spin-polarised): 34 s on 16 vCPUs (AMD EPYC).", "Together these used 28 vCPU-minutes."]}}